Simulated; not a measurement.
{"formula": "Ba3In2As4", "space_group": "C2/m", "property": "lattice thermal conductivity", "of": {"temperature_K": 600}, "method": {"name": "the phonons' Boltzmann equation with three-phonon, four-phonon and isotope scattering, and wave-like tunnelling between branches, on forces from r²SCAN+rVV10", "program": "The DFT code, phono3py 4.13 and FourPhonon 1.3, with our own scripts for the force constants", "known_error": "In our tests near 300 K, some in PBEsol, crystals that were too anharmonic for this method or had imaginary modes came out at 0.3 to 4 times the measured value."}, "notes": ["The crystal is taken as perfectly ordered, and any mixing of its elements on one kind of site, as in a solid solution, would usually lower the conductivity, and greatly if their masses differ widely.", "An element's sites are numbered in the order in which the structure lists them.", "Wavevectors q are in the reciprocal axes of the conventional cell."], "caution": "Some of these results are doubtful; see the notes after them.", "values": {"conductivity_W_per_m_K": null}, "structure": {"cell": {"a": 14.966, "b": 4.447, "c": 10.141, "beta": 123.74}, "sites": [["Ba", "2a", 0, 0, 0], ["Ba", "4i", 0.3702, 0, 0.2627], ["In", "4i", 0.3161, 0, 0.6547], ["As", "4i", 0.1006, 0, 0.4075], ["As", "4i", 0.3162, 0, 0.9091]], "relaxed_in": "r²SCAN+rVV10", "starting_structure": "a calculated one from the Alexandria database"}, "ground_state": {"method": "r²SCAN+rVV10", "program": "dft", "energy_above_hull_meV_per_atom": 33, "magnetic_order": "none"}, "notes_on_the_results": {"notes": ["The conductivity isn't settled, since in displacements as large as thermal motion's at 600 K the cubic forces are 30.5% of the harmonic ones, and we trust force constants of the lattice at rest only up to 30%. Its phonons' widths are on average 4.3% of their frequencies. The fitted force constants give no imaginary phonon.", "The solution itself came to 0.77 W/(m K), as a mean over directions. That and the figures below may be far off, and count as no values. In our tests, crystals that were too anharmonic mostly came out at 0.4 to 0.9 times their measured conductivities, but CuI at 4 times. The force constants were fitted to the forces in 158 randomly displaced supercells, without the long-range forces of Born charges, for which the crystal's gap in r²SCAN+rVV10 is too narrow.", "By direction, the solution came to 0.49 W/(m K) along a, 1.22 along b and 0.51 along c, and its principal values are 0.47, 0.62 and 1.22. The lowest lies 22° from a.", "The heat capacity is 1.32 MJ/(m³ K). In displacements as large as classical thermal motion's, the cubic forces are 31% of the harmonic ones. The strongest bonds set that figure, which says little of a loosely held atom. Over all the modes, most of which carry little heat, the phonons' widths are on average 4.3% of their frequencies. Four-phonon collisions make 17% of the scattering of those that carry the heat.", "Half of the heat is carried by phonons below 38 cm⁻¹, and nine tenths below 92, in a spectrum that reaches 226 and whose widest gap runs from 185 to 204. Half is carried by free paths of over 6.5 nm, in modes that hold 2.2% of the heat capacity. Half is carried by phonons that are faster than 1.4 km/s, and half by those that live longer than 4.2 ps. These medians follow whichever modes still carry the heat, so more scattering can raise them. Those figures are of the mean over directions. In the worst one, half of the heat is carried by modes that hold 0.53% of the heat capacity, and the carriers' velocities have a median component that way of 1.00 km/s, and their lifetimes a median of 5.6 ps. In the best, those are 2.4%, 1.1 km/s and 3.8 ps.", "By frequency, in steps of 20 cm⁻¹ from zero, the shares of the heat are 22, 32, 23, 9, 6, 2 and 2%, with 4% above 140. By branch, counted from the lowest at each wavevector, the first 6 carry 19, 24, 23, 6, 3 and 3%, and the other 21 together 21%.", "These are the 8 modes with the largest shares of the heat on this mesh of 1,050 wavevectors, each with its number of equivalent wavevectors, its frequency, speed and lifetime, and their joint share: branch 3 at q = (0, 1/15, 0), ×2, 19 cm⁻¹, 3.6 km/s, 24 ps, 2.6%; branch 3 at q = (1/5, 0, −1/7), ×2, 16 cm⁻¹, 2.9 km/s, 25 ps, 1.7%; branch 3 at q = (1/5, 0, 0), ×2, 17 cm⁻¹, 3.2 km/s, 19 ps, 1.6%; branch 2 at q = (1/5, 1/15, 0), ×4, 13 cm⁻¹, 2.2 km/s, 23 ps, 1.6%; branch 3 at q = (0, 1/15, 1/7), ×4, 23 cm⁻¹, 3.0 km/s, 11 ps, 1.4%; branch 3 at q = (1/5, 1/15, −1/7), ×4, 23 cm⁻¹, 3.3 km/s, 8.8 ps, 1.3%; branch 3 at q = (0, 0, 1/7), ×2, 20 cm⁻¹, 3.5 km/s, 12 ps, 1.2%; branch 2 at q = (1/5, 1/15, −1/7), ×4, 15 cm⁻¹, 2.0 km/s, 20 ps, 1.1%. The modes nearest Γ also stand for the longer waves that the mesh misses, so their shares, and those of the lowest frequencies, depend on the mesh. The four-phonon rates are sampled at random, so the lifetime and share of a mode that is scattered mostly that way can be far off.", "It would be 19% higher without four-phonon scattering, the same with one isotope of each element, and 3% lower by relaxation times, which treat every collision as resisting the flow. Tunnelling between modes gives 16% of it, or 0.12 W/(m K), which is left out of the shares of the heat above. Our own correction for the longest sound waves, which phono3py's mesh samples poorly, gives 8% of the conductivity. In grains of 100 nm, whose walls scatter every phonon, it is 0.68 W/(m K), or 88% as much. That includes 0.12 W/(m K) of tunnelling, which was calculated again with the walls' scattering added to the modes' widths. Of the heat in those grains, tunnelling aside, half is carried below 41 cm⁻¹ and nine tenths below 96, and the lowest three branches carry 63%. With tunnelling, the conductivity within such a grain is 0.42 W/(m K) along a, 1.11 along b and 0.45 along c. Tunnelling isn't calculated again for the mean values without four-phonon scattering and with one isotope of each element, but is held at 0.12 W/(m K).", "By the fitted force constants, the lowest optical mode at Γ is 45 cm⁻¹, moving the atoms mostly along b, with 82% of its kinetic energy on Ba (82% on Ba2) and 15% on As (12% on As2); and the lowest mode of the waves that double the cell, at q = (0, 0, 1/2), is 21 cm⁻¹, moving the atoms mostly along b, with 67% of its kinetic energy on Ba (52% on Ba2 and 15% on Ba1) and 27% on As (21% on As2). Under 40 cm⁻¹ the fit can be off by tens of cm⁻¹, and can hide a weak instability. A mode can be low because its atoms are heavy, so these shares needn't show which atom is held most loosely.", "At 600 K its phonons are strongly damped. Heat then also shifts their frequencies, which is left out, and can change the value by a third or more.", "A separate calculation of its harmonic spectrum, by frozen waves, found no imaginary mode at its own wavevectors.", "The remaining notes are on the crystal's structure and ground state.", "The crystal lies 33 meV per atom above another structure of this formula, one built by analogy with a form of Ba₃In₂P₄, in space group C2/c.", "In r²SCAN+rVV10, a gap as narrow as this crystal's is often half the real one, or less."]}, "run_times": {"this_property": ["Drawing of randomly displaced supercells: 2 s on 4 vCPUs (AMD EPYC).", "r²SCAN+rVV10 single point, 162 runs: from 9 s (27 atoms, 3×3×3 k-mesh) to 1.9 min (45 atoms, 24 k-points) on 16 vCPUs, summing to 80 min.", "phono3py and FourPhonon, phonon Boltzmann transport with three-phonon scattering and randomly sampled four-phonon processes, after a fit of force constants to given forces (9 atoms, 1,050 three-phonon q-points): 4.0 min on 16 vCPUs (Intel Xeon).", "Together these used 22 vCPU-hours."]}}